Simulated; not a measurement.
{"formula": "RbNa2CrF8", "space_group": "P-1", "property": "magnetic ground state among collinear orders", "method": {"name": "r²SCAN+U (U = 1 eV on Cr)", "program": "dft", "known_error": "On oxides and halides with a U in our tests, it told rightly whether a magnet has a net moment or is an antiferromagnet in 158 of 184, missed measured ordered moments by 0.3 μB on average, and gave an order to 10 of 11 that really have none. Its competing phases and elements may have used any of our builds. Put on one zero, their energies agreed within 0.13 meV per atom in nine of ten, but about one magnetic run in fifty ended in another state."}, "notes": ["The moments are spins alone, and a site's is that within a sphere whose radius is about 0.4 of its atom's shortest bond.", "A label such as F1 counts that element's sites, in the structure's order.", "In our tests on five chlorides and bromides, the gap in r²SCAN with a U was up to 1.5 eV too narrow. We have tested no fluoride, whose gap may be several eV too narrow."], "caution": "Some of these results are doubtful; see the notes after them.", "structure": {"cell": {"a": 4.703, "b": 5.407, "c": 7.282, "alpha": 83.47, "beta": 111.6, "gamma": 100.84}, "sites": [["Rb", "1a", 0, 0, 0], ["Na", "2i", 0.3622, 0.5366, 0.6924], ["Cr", "1b", 0, 0, 0.5], ["F", "2i", 0.0944, 0.7449, 0.3916], ["F", "2i", 0.2376, 0.2425, 0.4031], ["F", "2i", 0.3276, 0.9687, 0.7259], ["F", "2i", 0.2958, 0.5199, 0.999]], "relaxed_in": "r²SCAN+U (U = 1 eV on Cr)", "starting_structure": "a calculated one from the Alexandria database"}, "values": {"magnetic_order": "ferrimagnetic", "kind_of_order_is_decided_in_this_method": false, "net_moment_μB_per_formula_unit": 2.0, "magnetisation_T": 0.14, "site_moments_μB": {"Cr": 1.62, "F1": 0.03, "F4": [0.47, -0.47]}, "list_of_orders": [{"order": "spins opposed in all of the Cr–Cr pairs at 4.74 Å, all at 5.41 Å and all at 7.07 Å", "energy_meV_per_magnetic_atom": -14.6}, {"order": "spins opposed in all of the Cr–Cr pairs at 4.74 Å, none at 5.41 Å and none at 7.07 Å", "energy_meV_per_magnetic_atom": -14.3}, {"order": "spins opposed in all of the Cr–Cr pairs at 4.74 Å, all at 5.41 Å and none at 7.07 Å", "energy_meV_per_magnetic_atom": -14.3}, {"order": "spins opposed in all of the Cr–Cr pairs at 4.74 Å, none at 5.41 Å and all at 7.07 Å", "energy_meV_per_magnetic_atom": -14.2}, {"order": "parallel spins", "energy_meV_per_magnetic_atom": 0}]}, "ground_state": {"method": "r²SCAN+U", "program": "dft", "energy_above_hull_meV_per_atom": 46}, "notes_on_the_results": {"notes": ["By their coarse meshes of k-points, the list's energies can be several meV off.", "The crystal's relaxation moved far from the starting structure.", "The magnetic order is undecided, since the lowest states are too close to rank with confidence. One of them has opposed spins and no net moment, and the values are for another.", "This is the lowest state found from 33 collinear starts. The list's distances and energies, per Cr, are from rougher runs with fewer k-points, on the structure relaxed from parallel spins. With the two compared states relaxed and with the full k-points, the best other state whose large spins aren't parallel lies 0.4 meV per Cr higher. The gap depends on the order: in r²SCAN+U, though on other k-points, another state, with opposed spins and no net moment, has a gap that is about 0.1 eV wider. Spins are opposed in half of the contacts between its F₂ radicals and their nearest Cr atoms, at 4.17 Å. The list leaves out this state, since none of those runs has its radicals' directions, and by the final runs it lies 16.7 meV per Cr below the list's zero. In the list, an opposed order is told only by its metal spins, though those on F were started in several directions, which changes the energy too.", "The electrons with a U may settle in several states, and this is the lowest that a search found in this cell."]}}